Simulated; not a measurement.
{"formula": "C6H13Cl2NO5", "space_group": "P2_1", "property": "spin–orbit splittings at the band edges", "method": {"name": "r²SCAN with spin–orbit coupling", "program": "dft", "known_error": "In our tests on 11 semiconductors with no atom heavier than tellurium, r²SCAN's split-off energies were typically 5% under the measured ones (in Carrier and Wei, arXiv:cond-mat/0403409), while its gaps are usually too narrow, and its spin splittings have had only one test against measurement (Sakano et al., arXiv:1205.3005)."}, "notes": ["The bands, and so the gap, were made self-consistent with spin–orbit coupling, with no atom moved.", "Coordinates of k are in the reciprocal axes of the conventional cell.", "The remaining notes are on the crystal's structure and ground state.", "In a crystal of molecules, the gap in r²SCAN+rVV10 was typically 35 to 45% narrower than by G₀W₀ in our tests."], "values": {"r²SCAN_gap_without_the_coupling_eV": 4.95, "r²SCAN_gap_with_the_coupling_eV": 4.95, "valence_top_at": "near k = (0.42, 0.33, −0.08)", "conduction_bottom_at": "zone-boundary point k = (0.5, 0, 0)", "valence_spin_splitting_meV": 3, "conduction_spin_splitting_meV": 0, "conduction_spin_splitting_coefficient_α_eV_Å": "under 0.05"}, "structure": {"cell": {"a": 8.519, "b": 6.073, "c": 9.594, "beta": 96.62}, "sites": [["C", "2a", 0.0879, 0, 0.3563], ["C", "2a", 0.193, 0.3649, 0.2833], ["C", "2a", 0.2273, 0.1599, 0.3742], ["C", "2a", 0.3002, 0.6917, 0.9305], ["C", "2a", 0.331, 0.8536, 0.8129], ["C", "2a", 0.3778, 0.0474, 0.3378], ["H", "2a", 0.0524, 0.9764, 0.244], ["H", "2a", 0.0788, 0.4351, 0.3011], ["H", "2a", 0.1057, 0.6786, 0.634], ["H", "2a", 0.1242, 0.8404, 0.4014], ["H", "2a", 0.1695, 0.3414, 0.5474], ["H", "2a", 0.1858, 0.3162, 0.1729], ["H", "2a", 0.2537, 0.0935, 0.5914], ["H", "2a", 0.3651, 0.3038, 0.544], ["H", "2a", 0.3557, 0.9789, 0.2316], ["H", "2a", 0.4017, 0.5, 0.2636], ["H", "2a", 0.3726, 0.7468, 0.4096], ["H", "2a", 0.3955, 0.694, 1.016], ["H", "2a", 0.4721, 0.1692, 0.3395], ["O", "2a", 0.0409, 0.5723, 0.5739], ["O", "2a", 0.2294, 0.8694, 0.7076], ["O", "2a", 0.3091, 0.5299, 0.3141], ["O", "2a", 0.4306, 0.8829, 0.4373], ["O", "2a", 0.4578, 0.9569, 0.8356], ["N", "2a", 0.255, 0.2292, 0.5248], ["Cl", "2a", 0.122, 0.765, 0.9997], ["Cl", "2a", 0.2915, 0.4156, 0.8651]], "relaxed_in": "r²SCAN+rVV10", "starting_structure": "a measured one from the Crystallography Open Database"}, "ground_state": {"method": "r²SCAN+rVV10", "program": "dft", "energy_above_hull_meV_per_atom": 214, "magnetic_order": "none"}, "notes_on_the_results": {"notes": ["Without the coupling, neither edge is a threefold level that lies clear of the other bands, so no split-off energy is given.", "Spins at the valence edge: the band's two branches lie 2.9 meV apart. The edge lies 0.193 Å⁻¹ from the zone-boundary point k = (0.5, 0.5, 0), where time reversal makes them meet, and 10 meV higher than the band there. That is more than the splitting, so the edge has been moved by something else, and no linear coefficient describes it.", "Spins at the conduction edge: the band's two branches lie within 1 meV of each other. Near the zone-boundary point k = (0.5, 0, 0) they have no splitting that is linear in k, or one with a coefficient under 0.05 eV Å.", "The remaining notes are on the crystal's structure and ground state.", "Its volume ends 5% smaller than in the measured structure from which it began. The calculation leaves out thermal and zero-point expansion."]}, "run_times": {"this_property": ["r²SCAN single point, 2 runs (54 atoms): 11 s (80 k-points) and 21 s (24 k-points) on 16 vCPUs.", "r²SCAN single point with band energies, 2 runs (54 atoms, 24 k-points): 36 s (bands at 49 k-points) and 42 s (bands at 73 k-points) on 16 vCPUs (Intel Xeon).", "r²SCAN+SOC single point with band energies (54 atoms, 24 k-points, with a search for the band edges over many further k-points): 3.9 min on 16 vCPUs (Intel Xeon).", "Together these used 91 vCPU-minutes."]}}